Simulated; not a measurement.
{"material": "amorphous SiO₂/largely crystalline HfO₂ with an oxide layer of 50% Gd and 50% La, at 10.9×10¹⁴ cations/cm²", "family": "thinner and thicker dipole layers between amorphous silica and largely crystalline hafnia", "design": {"dopant": "Gd", "codopant": "La", "share": 50, "cations": 12}, "added_cations_1e14_per_cm2": {"Gd": 5.44, "La": 5.44}, "method": "Learned potentials made this structure. NEP89 quenched the two films, and PET-MAD relaxed them, and then, with every mass set to 25 u, melted the middle of the stack at 5000 K, held it at 3200 K for 4.5 ps, cooled it to 1400 K in 9 ps and then to 100 K, and relaxed it. r²SCAN in VASP at 420 eV (PAW, Γ point, dipole correction) then relaxed it for up to 12 steps, towards 0.12 eV/Å. Atoms tagged 0 stayed where the potentials put them, and those tagged 2 moved as one body. A threshold shift is the vacuum step of a blank, which is the same stack with a layer of HfO₂, less this stack's. The learned potential is poor for open 4f shells, so it melted Y in place of Gd, and only the DFT relaxation tells the two apart. There Gd is trivalent, with its 4f electrons held in the core, so their levels are left out of the gap. Our DFT code has no PAW file of Eu, Gd or Yb with 4f in the core, so VASP calculated these cells. The undoped ones are our DFT code's. The blank's layer has as many cations as this one. What HSE06 adds to the blank is taken from a blank with eight. No cell was tested for whether bonds still join the silica to the hafnia.", "check_against_measurements": "At this dose the method failed its check. With La, Al and Y, mean shifts from the blank were 0.37 V off, where predicting no shift gives 0.29, though the three came out in the measured order. From the stack with no layer, which wasn't the check's zero, they were 0.20 V off. The measured values were interpolated or scaled from other doses, and the other elements and quantities are unchecked at this one. Measured with Gd alone, in other stacks: about −0.35 V from a cap of unknown dose, though +0.11 V without the gate's silicon overlayer (Caraveo-Frescas et al., Applied Physics Letters, 2012). Measured with La alone, in other stacks: −55 mV for each 10¹⁴/cm² (Suarez-Segovia et al., IEEE Electron Device Letters), and −0.35 V from a cap of unknown dose (Sato et al., VLSI Symposium 2008).", "limits": "There is no silicon channel, gate metal or fixed charge, and the layer was put at the interface by hand. The potentials have no explicit long-range electrostatics. PET-MAD's energies favour large dipoles more than r²SCAN's do, so it probably exaggerates differences between layers. The slab's free faces can set its gap. The melt's height is fixed by an assumed volume for each oxide, which the added thickness mostly repeats.", "note": "This is one small glass. Its step scatters from glass to glass by 0.6 to 1.2 V, depending on the layer, so only the mean of many is a prediction. A state's shares are of its weight inside VASP's PAW spheres, and another division would give other shares.", "zero_of_the_shifts": "The blank only adds HfO₂ to HfO₂, which should shift nothing, yet its vacuum step lies 0.41 ± 0.05 V from that of the stack with no layer, for an unknown cause. So the zero of these shifts is unsure by about that much, and those from the blank were mostly more negative than the measured ones.", "threshold_shift_of_all_cells_V": {"mean": -0.717, "standard_error": 0.077, "cells": 127, "mean_from_the_stack_with_no_layer": -0.307}, "r2SCAN": {"vacuum_step_hafnia_less_silica_eV": -1.202, "slab_gap_eV": 4.22, "highest_filled_state_shares": {"O": 0.87, "Si": 0.0, "Hf": 0.03, "Gd": 0.05, "La": 0.06}, "lowest_empty_state_shares": {"O": 0.15, "Si": 0.0, "Hf": 0.82, "Gd": 0.0, "La": 0.02}, "threshold_shift_V": -0.608, "largest_force_left_eV_per_angstrom": 0.269, "dopants": {"Gd": {"effective_coordination_number": 5.3, "oxygen_bond_angstrom": 2.3, "share_of_its_oxygens_on_Si": 0.32, "share_of_its_oxygens_on_Hf": 0.68}, "La": {"effective_coordination_number": 5.47, "oxygen_bond_angstrom": 2.443, "share_of_its_oxygens_on_Si": 0.28, "share_of_its_oxygens_on_Hf": 0.69}}, "Si_O_Si_bridges": 42, "oxygens_on_one_Si": 12, "O_O_bonds": 0}, "structure_from_the_learned_potentials": {"cell_angstrom": [10.5, 10.5, 31.0], "elements": "O Si Si Si O O O Si O O O Si Si O Si O Si Si Si O Si O O Si O O O Si Si O O O O O Si O O Si O O Si O O O O Si O O Si O O O O Si O Si O O O Si Si O O Si O O O O O O O O Hf O O Hf O O O O Hf O O Hf Hf O Hf O O O Hf O Hf O O O O O Hf O Hf O O O Hf O O Hf O O Hf Hf O O Hf O O O O Hf Hf O O O O Hf O Hf O O Hf O O O Hf O O O Hf O Hf O O Hf O Gd O La O O O La O O Gd O O O Gd O O Gd La O La O O Gd La Gd La O O O", "tags": "111000111110010001101110010110011100010110000011001010110000011100100001212122111212211222111112212121112212111121222211221111222212112222221121111111111111111111111111111111", "positions_angstrom": [[2.488, 2.225, 10.864], [3.398, 3.523, 11.352], [6.37, 7.446, 9.248], [1.159, 3.825, 6.043], [6.919, 7.622, 6.058], [6.469, 1.469, 6.28], [10.048, 4.143, 9.988], [8.838, 3.581, 10.942], [9.676, 10.19, 12.641], [7.581, 0.618, 11.3], [4.224, 8.284, 20.532], [8.874, 3.632, 6.368], [10.361, 4.846, 8.544], [8.638, 0.292, 16.984], [3.841, 4.795, 5.847], [1.033, 4.197, 7.63], [7.846, 0.888, 6.957], [7.139, 1.326, 9.873], [4.739, 10.055, 9.911], [4.77, 3.497, 5.448], [7.431, 6.202, 11.896], [9.874, 0.826, 10.161], [2.201, 0.75, 13.053], [8.081, 8.376, 6.942], [1.217, 0.791, 8.28], [8.236, 4.766, 11.852], [1.856, 8.238, 7.46], [2.296, 5.809, 13.212], [0.527, 10.459, 9.468], [8.982, 2.022, 6.662], [10.392, 9.069, 8.912], [4.315, 2.948, 12.547], [5.509, 8.632, 9.989], [8.26, 7.283, 12.726], [2.26, 1.358, 7.177], [3.602, 4.779, 7.446], [3.718, 9.927, 8.67], [9.194, 0.816, 11.642], [2.317, 4.683, 5.254], [7.622, 2.873, 10.072], [1.478, 9.91, 15.957], [7.567, 8.204, 8.502], [1.594, 2.268, 6.028], [10.159, 4.002, 5.417], [4.715, 6.122, 5.525], [6.066, 3.047, 6.331], [2.478, 4.716, 11.965], [5.579, 0.942, 9.73], [0.318, 7.854, 7.936], [0.245, 6.421, 8.709], [1.551, 10.203, 10.742], [8.157, 9.908, 6.401], [3.977, 9.706, 18.207], [4.162, 3.597, 8.388], [9.308, 2.424, 12.033], [5.384, 5.895, 14.068], [7.372, 3.883, 5.806], [3.384, 2.216, 7.989], [7.768, 0.681, 8.543], [3.17, 9.232, 7.294], [5.41, 7.195, 6.535], [4.104, 3.982, 9.952], [7.045, 6.497, 10.337], [2.609, 0.753, 11.506], [5.585, 6.609, 8.05], [2.811, 0.039, 6.4], [3.986, 10.392, 11.315], [9.612, 7.793, 6.815], [8.996, 4.578, 7.691], [4.389, 8.449, 6.603], [5.712, 3.369, 7.903], [3.759, 5.944, 13.953], [4.175, 10.441, 25.317], [4.09, 4.913, 21.471], [5.647, 10.442, 23.932], [0.303, 1.112, 20.275], [2.882, 8.699, 25.689], [8.167, 6.941, 23.738], [0.267, 3.241, 20.991], [6.811, 8.688, 22.149], [6.642, 0.662, 16.636], [8.171, 3.442, 23.739], [2.237, 3.831, 19.433], [4.175, 3.442, 25.32], [6.759, 5.195, 24.224], [1.0, 5.473, 17.596], [2.426, 3.509, 21.428], [5.642, 6.943, 23.93], [0.076, 1.692, 25.74], [0.076, 8.693, 25.742], [2.977, 5.238, 18.153], [9.352, 8.441, 21.765], [8.873, 3.095, 21.829], [6.966, 5.236, 22.063], [8.207, 3.455, 20.062], [2.922, 10.443, 23.731], [5.323, 8.691, 25.745], [1.891, 8.435, 22.057], [9.427, 3.442, 25.32], [3.303, 3.771, 16.757], [1.509, 5.196, 24.218], [9.561, 1.228, 21.902], [9.239, 10.384, 19.829], [1.822, 1.612, 22.05], [1.512, 1.694, 24.217], [0.391, 6.945, 23.927], [4.992, 4.824, 18.539], [6.762, 1.692, 24.225], [7.102, 1.768, 22.083], [7.368, 7.691, 19.637], [9.424, 2.287, 16.765], [7.849, 6.984, 21.51], [5.647, 3.443, 23.933], [2.306, 6.649, 19.937], [1.511, 8.694, 24.216], [0.396, 10.444, 23.926], [0.074, 5.194, 25.743], [5.32, 5.193, 25.746], [0.048, 2.122, 18.527], [2.353, 8.514, 18.884], [9.425, 6.943, 25.32], [8.173, 10.436, 23.739], [9.495, 5.86, 20.883], [6.301, 10.448, 20.261], [1.616, 5.453, 22.099], [8.006, 10.349, 21.508], [2.92, 3.444, 23.736], [9.43, 10.44, 25.319], [8.133, 5.195, 25.693], [8.136, 1.694, 25.694], [5.782, 8.892, 19.288], [2.88, 5.198, 25.689], [5.828, 7.166, 14.98], [4.884, 1.853, 15.501], [6.76, 8.693, 24.223], [2.915, 6.952, 23.734], [0.394, 3.445, 23.927], [2.883, 1.695, 25.688], [4.172, 6.944, 25.318], [5.324, 1.692, 25.746], [0.386, 7.301, 21.239], [0.339, 8.087, 19.44], [8.133, 8.692, 25.696], [3.364, 6.72, 21.663], [9.039, 4.179, 17.317], [10.268, 5.422, 15.895], [3.397, 7.216, 17.574], [3.292, 1.609, 18.169], [1.367, 5.089, 14.335], [5.664, 1.884, 18.038], [7.513, 2.397, 15.903], [5.86, 3.618, 20.42], [5.974, 5.957, 12.563], [6.385, 9.194, 17.356], [4.502, 8.45, 16.13], [5.872, 4.477, 14.691], [1.127, 9.18, 17.373], [0.18, 9.707, 15.002], [10.242, 4.396, 19.162], [1.981, 0.004, 19.806], [9.206, 7.442, 16.231], [1.212, 9.24, 13.132], [6.15, 2.142, 13.706], [2.684, 9.165, 15.126], [3.705, 0.105, 21.569], [3.961, 2.226, 20.674], [1.714, 7.216, 12.746], [9.308, 8.836, 18.019], [2.329, 2.751, 14.721], [5.66, 3.709, 16.727], [8.298, 8.741, 14.494], [1.923, 0.946, 16.28], [0.115, 2.992, 15.426], [6.587, 10.368, 14.783]]}, "structure_after_r2SCAN": {"cell_angstrom": [10.5, 10.5, 31.0], "elements": "O Si Si Si O O O Si O O O Si Si O Si O Si Si Si O Si O O Si O O O Si Si O O O O O Si O O Si O O Si O O O O Si O O Si O O O O Si O Si O O O Si Si O O Si O O O O O O O O Hf O O Hf O O O O Hf O O Hf Hf O Hf O O O Hf O Hf O O O O O Hf O Hf O O O Hf O O Hf O O Hf Hf O O Hf O O O O Hf Hf O O O O Hf O Hf O O Hf O O O Hf O O O Hf O Hf O O Hf O Gd O La O O O La O O Gd O O O Gd O O Gd La O La O O Gd La Gd La O O O", "tags": "111000111110010001101110010110011100010110000011001010110000011100100001212122111212211222111112212121112212111121222211221111222212112222221121111111111111111111111111111111", "positions_angstrom": [[2.428, 2.103, 10.875], [3.383, 3.376, 11.345], [6.368, 7.439, 9.246], [1.159, 3.825, 6.043], [6.919, 7.622, 6.058], [6.469, 1.469, 6.28], [10.071, 4.118, 9.976], [8.852, 3.556, 10.92], [9.622, 10.16, 12.605], [7.558, 0.627, 11.284], [3.905, 7.816, 20.46], [8.874, 3.632, 6.368], [10.361, 4.846, 8.544], [8.369, -0.122, 16.878], [3.841, 4.795, 5.847], [1.033, 4.197, 7.63], [7.846, 0.888, 6.957], [7.122, 1.335, 9.859], [4.743, 10.045, 9.906], [4.77, 3.497, 5.448], [7.336, 6.093, 11.872], [9.879, 0.816, 10.154], [2.149, 0.535, 13.055], [8.081, 8.376, 6.942], [1.217, 0.791, 8.28], [8.244, 4.736, 11.816], [1.856, 8.238, 7.46], [2.222, 5.595, 13.276], [0.526, 10.451, 9.459], [8.982, 2.022, 6.662], [10.392, 9.069, 8.912], [4.32, 2.72, 12.468], [5.522, 8.631, 9.986], [8.115, 7.202, 12.701], [2.26, 1.358, 7.177], [3.602, 4.779, 7.446], [3.718, 9.927, 8.67], [9.176, 0.802, 11.624], [2.317, 4.683, 5.254], [7.636, 2.87, 10.036], [1.233, 9.541, 15.922], [7.567, 8.204, 8.502], [1.594, 2.268, 6.028], [10.159, 4.002, 5.417], [4.715, 6.122, 5.525], [6.066, 3.047, 6.331], [2.506, 4.553, 12.024], [5.562, 0.944, 9.721], [0.318, 7.854, 7.936], [0.245, 6.421, 8.709], [1.548, 10.099, 10.704], [8.157, 9.908, 6.401], [3.692, 9.274, 18.149], [4.162, 3.597, 8.388], [9.321, 2.405, 12.007], [5.309, 5.642, 14.047], [7.372, 3.883, 5.806], [3.384, 2.216, 7.989], [7.768, 0.681, 8.543], [3.17, 9.232, 7.294], [5.41, 7.195, 6.535], [4.063, 3.914, 9.96], [6.963, 6.44, 10.326], [2.577, 0.628, 11.52], [5.585, 6.609, 8.05], [2.811, 0.039, 6.4], [3.991, 10.331, 11.32], [9.612, 7.793, 6.815], [8.996, 4.578, 7.691], [4.389, 8.449, 6.603], [5.712, 3.369, 7.903], [3.685, 5.91, 14.005], [3.822, 9.964, 25.214], [3.744, 4.446, 21.434], [5.295, 9.965, 23.829], [-0.022, 0.654, 20.197], [2.53, 8.222, 25.586], [7.815, 6.464, 23.634], [-0.052, 2.759, 20.922], [6.493, 8.207, 22.065], [6.372, 0.286, 16.617], [7.818, 2.964, 23.636], [1.937, 3.382, 19.368], [3.822, 2.965, 25.216], [6.407, 4.718, 24.12], [0.775, 5.035, 17.528], [2.101, 3.044, 21.357], [5.29, 6.466, 23.827], [-0.277, 1.214, 25.637], [-0.277, 8.216, 25.639], [2.717, 4.829, 18.148], [9.02, 7.98, 21.677], [8.557, 2.62, 21.752], [6.643, 4.775, 21.97], [7.896, 3.0, 19.997], [2.569, 9.966, 23.628], [4.97, 8.214, 25.642], [1.562, 7.96, 21.974], [9.074, 2.964, 25.217], [3.099, 3.378, 16.763], [1.156, 4.719, 24.115], [9.233, 0.756, 21.823], [8.906, 9.946, 19.765], [1.484, 1.143, 21.968], [1.16, 1.217, 24.113], [0.038, 6.468, 23.824], [4.726, 4.437, 18.573], [6.41, 1.215, 24.122], [6.776, 1.304, 21.995], [7.052, 7.241, 19.55], [9.197, 1.874, 16.662], [7.526, 6.522, 21.421], [5.294, 2.966, 23.83], [1.996, 6.19, 19.848], [1.159, 8.217, 24.112], [0.044, 9.967, 23.823], [-0.279, 4.716, 25.639], [4.968, 4.716, 25.642], [-0.26, 1.662, 18.452], [2.055, 8.069, 18.786], [9.072, 6.466, 25.216], [7.82, 9.959, 23.636], [9.176, 5.424, 20.805], [5.978, 9.963, 20.198], [1.277, 4.986, 21.998], [7.688, 9.885, 21.429], [2.567, 2.967, 23.632], [9.077, 9.963, 25.216], [7.781, 4.718, 25.59], [7.783, 1.217, 25.591], [5.461, 8.43, 19.21], [2.527, 4.721, 25.586], [5.846, 6.856, 14.983], [4.645, 1.534, 15.474], [6.408, 8.216, 24.12], [2.563, 6.475, 23.63], [0.042, 2.968, 23.824], [2.531, 1.218, 25.585], [3.819, 6.467, 25.215], [4.971, 1.215, 25.642], [0.06, 6.857, 21.152], [0.052, 7.657, 19.371], [7.781, 8.215, 25.592], [3.026, 6.252, 21.579], [8.799, 3.751, 17.206], [10.053, 5.052, 15.8], [3.156, 6.784, 17.521], [3.04, 1.216, 18.149], [1.354, 4.772, 14.377], [5.427, 1.513, 18.016], [7.277, 1.99, 15.844], [5.547, 3.135, 20.401], [5.9, 5.728, 12.54], [6.13, 8.822, 17.319], [4.259, 8.013, 16.016], [5.662, 4.182, 14.655], [0.87, 8.743, 17.289], [-0.052, 9.384, 14.937], [9.968, 3.961, 19.093], [1.652, -0.455, 19.728], [8.97, 7.03, 16.19], [1.047, 9.006, 13.062], [5.979, 1.748, 13.705], [2.445, 8.84, 15.063], [3.363, -0.378, 21.476], [3.622, 1.763, 20.609], [1.532, 6.936, 12.771], [8.965, 8.388, 17.995], [2.162, 2.432, 14.742], [5.466, 3.383, 16.722], [8.089, 8.46, 14.569], [1.667, 0.575, 16.277], [-0.096, 2.613, 15.35], [6.276, 10.01, 14.765]]}, "run_times": ["melt and quench of 2 cells with the learned potential PET-MAD, 64 runs (174 atoms): 2,532 to 4,941 s each on 4 vCPUs (AMD EPYC, Intel Xeon).", "r²SCAN relaxation in VASP, 127 runs (174 atoms): 2,236 to 8,205 s each on 16 vCPUs (AMD EPYC, Intel Xeon).", "HSE06 single point in VASP, 4 runs (174 atoms): 1,864 to 2,504 s each on 16 vCPUs (AMD EPYC, Intel Xeon)."]}